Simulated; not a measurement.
{"series": "Capture at the (+3/+2) level of C_O in β-Ga₂O₃, alone and with a neighbouring defect", "what_changes": "the neighbour", "about": "These values are gathered from the members' own records, and the series may have further members that aren't given here. A pair of members is compared in the methods that have both. The methods disagree on it if two put it in opposite orders, each by more than any stated margin, and it's otherwise too close to tell if one is within that margin. Signs are counted likewise. A percentage is null where the mean size is within the margin. Agreement between methods doesn't show that they're right.", "quantities": [{"quantity": "the level above the valence band, in eV", "methods_and_checks": ["DFT, in supercells of 120 to 224 sites, with the screened hybrid HSE06, r²SCAN with 1/ε∞ of exact exchange (DD-r²SCAN), the middle-range hybrid HISS and plain r²SCAN. Each has its own band edges and its own curves, along the line between the two charges' minima. A small v is a vacancy. HSE06's levels passed their lab check, missing 55 measured ones, mostly in Si, Ge and GaN, by 0.13 eV on average (10% of the gap), while HISS's and r²SCAN's failed it. HSE06's differences within a host missed by 0.14 eV, nearly their own mean size, its only three in oxides were about 0.4 eV too shallow, and no gate oxide or silicon nitride was checked."], "members": [{"member": "C_O–v_O", "note": "It lies on site 2 of O's 3 kinds (4 Ga at a mean 2.01 Å in the crystal) and site 3 of O's 3 kinds (3 Ga at a mean 1.87 Å in the crystal). +3 is never the stable charge. Its own record has further notes.", "HSE06": 1.16, "DD-r²SCAN": 1.93, "HISS": 1.78}, {"member": "Be_Ga–C_O", "note": "It lies on site 1 of Ga's 2 kinds (4 O at a mean 1.84 Å in the crystal) and site 1 of O's 3 kinds (3 Ga at a mean 1.91 Å in the crystal). +2 is never the stable charge. Its own record has further notes. In Be_Ga–C_O(+3), C has left its site. In Be_Ga–C_O(+2), C has left its site.", "HSE06": 3.29, "DD-r²SCAN": 3.94, "HISS": 3.95, "r²SCAN": 2.32}, {"member": "C_O–F_O", "note": "It lies on site 1 of O's 3 kinds (3 Ga at a mean 1.91 Å in the crystal) and site 1 of O's 3 kinds (3 Ga at a mean 1.91 Å in the crystal). +2 is never the stable charge. Its own record has further notes.", "HSE06": 2.47, "DD-r²SCAN": 3.1, "HISS": 3.14, "r²SCAN": 1.49}, {"member": "C_O–Mg_Ga", "note": "It lies on site 1 of O's 3 kinds (3 Ga at a mean 1.91 Å in the crystal) and site 2 of Ga's 2 kinds (6 O at a mean 2.00 Å in the crystal). Its own record has further notes. In C_O–Mg_Ga(+3), C has left its site. In C_O–Mg_Ga(+2), C has left its site."}, {"member": "C_O–Si_Ga", "note": "It lies on site 1 of Ga's 2 kinds (4 O at a mean 1.84 Å in the crystal) and site 1 of O's 3 kinds (3 Ga at a mean 1.91 Å in the crystal). +3 is never the stable charge. +2 is never the stable charge. Its own record has further notes.", "HSE06": 2.24, "DD-r²SCAN": 2.87, "HISS": 2.89, "r²SCAN": 1.28}, {"member": "C_O–S_O", "note": "It lies on site 1 of O's 3 kinds (3 Ga at a mean 1.91 Å in the crystal) and site 1 of O's 3 kinds (3 Ga at a mean 1.91 Å in the crystal). +3 is never the stable charge. Its own record has further notes. In C_O–S_O(+3), C has left its site. In C_O–S_O(+2), C has left its site.", "HSE06": 1.64, "DD-r²SCAN": 2.49, "HISS": 2.36, "r²SCAN": 0.82}, {"member": "C_O–Fe_Ga", "note": "It lies on site 2 of Ga's 2 kinds (6 O at a mean 2.00 Å in the crystal) and site 3 of O's 3 kinds (3 Ga at a mean 1.87 Å in the crystal). +2 is never the stable charge. Its own record has further notes. In C_O–Fe_Ga(+3), C has left its site. In C_O–Fe_Ga(+3), Fe has left its site. In C_O–Fe_Ga(+2), C has left its site.", "HSE06": 2.54, "DD-r²SCAN": 3.41, "HISS": 3.39, "r²SCAN": 1.16}, {"member": "C_O–Zr_Ga", "note": "It lies on site 1 of O's 3 kinds (3 Ga at a mean 1.91 Å in the crystal) and site 2 of Ga's 2 kinds (6 O at a mean 2.00 Å in the crystal). +3 is never the stable charge. +2 is never the stable charge. Its own record has further notes.", "HSE06": 1.86, "DD-r²SCAN": 2.51, "HISS": 2.52, "r²SCAN": 0.91}, {"member": "C_O–Sn_Ga", "note": "It lies on site 1 of O's 3 kinds (3 Ga at a mean 1.91 Å in the crystal) and site 2 of Ga's 2 kinds (6 O at a mean 2.00 Å in the crystal). +3 is never the stable charge. +2 is never the stable charge. Its own record has further notes.", "HSE06": 2.19, "DD-r²SCAN": 2.81, "HISS": 2.83, "r²SCAN": 1.25}, {"member": "C_O–Hf_Ga", "note": "It lies on site 1 of O's 3 kinds (3 Ga at a mean 1.91 Å in the crystal) and site 2 of Ga's 2 kinds (6 O at a mean 2.00 Å in the crystal). Its own record has further notes.", "HSE06": 1.91, "DD-r²SCAN": 2.56, "HISS": 2.56}]}, {"quantity": "the mean of the two charges' relaxation energies, in eV", "methods_and_checks": ["DFT, in supercells of 120 to 224 sites, with the screened hybrid HSE06, r²SCAN with 1/ε∞ of exact exchange (DD-r²SCAN), the middle-range hybrid HISS and plain r²SCAN. Each has its own band edges and its own curves, along the line between the two charges' minima. A small v is a vacancy. These missed their lab check: 20 in HSE06, mostly in GaN, were too large by 0.17 eV on average (53% of their mean), as an offset and not a factor, though changes within a host were good to 28%."], "members": [{"member": "C_O–v_O", "note": "It lies on site 2 of O's 3 kinds (4 Ga at a mean 2.01 Å in the crystal) and site 3 of O's 3 kinds (3 Ga at a mean 1.87 Å in the crystal). +3 is never the stable charge. Its own record has further notes. r²SCAN's rests on an extended curve.", "HSE06": 1.22, "DD-r²SCAN": 1.32, "HISS": 1.36, "r²SCAN": 1.11}, {"member": "Be_Ga–C_O", "note": "It lies on site 1 of Ga's 2 kinds (4 O at a mean 1.84 Å in the crystal) and site 1 of O's 3 kinds (3 Ga at a mean 1.91 Å in the crystal). +2 is never the stable charge. Its own record has further notes. In Be_Ga–C_O(+3), C has left its site. In Be_Ga–C_O(+2), C has left its site. HSE06's, DD-r²SCAN's, HISS's and r²SCAN's rest on an extended curve.", "HSE06": 1.36, "DD-r²SCAN": 1.43, "HISS": 1.46, "r²SCAN": 1.22}, {"member": "C_O–F_O", "note": "It lies on site 1 of O's 3 kinds (3 Ga at a mean 1.91 Å in the crystal) and site 1 of O's 3 kinds (3 Ga at a mean 1.91 Å in the crystal). +2 is never the stable charge. Its own record has further notes.", "HSE06": 1.29, "DD-r²SCAN": 1.38, "HISS": 1.4, "r²SCAN": 1.21}, {"member": "C_O–Mg_Ga", "note": "It lies on site 1 of O's 3 kinds (3 Ga at a mean 1.91 Å in the crystal) and site 2 of Ga's 2 kinds (6 O at a mean 2.00 Å in the crystal). Its own record has further notes. In C_O–Mg_Ga(+3), C has left its site. In C_O–Mg_Ga(+2), C has left its site. HSE06's and r²SCAN's rest on an extended curve."}, {"member": "C_O–Si_Ga", "note": "It lies on site 1 of Ga's 2 kinds (4 O at a mean 1.84 Å in the crystal) and site 1 of O's 3 kinds (3 Ga at a mean 1.91 Å in the crystal). +3 is never the stable charge. +2 is never the stable charge. Its own record has further notes.", "HSE06": 1.36, "DD-r²SCAN": 1.45, "HISS": 1.48, "r²SCAN": 1.27}, {"member": "C_O–S_O", "note": "It lies on site 1 of O's 3 kinds (3 Ga at a mean 1.91 Å in the crystal) and site 1 of O's 3 kinds (3 Ga at a mean 1.91 Å in the crystal). +3 is never the stable charge. Its own record has further notes. In C_O–S_O(+3), C has left its site. In C_O–S_O(+2), C has left its site.", "HSE06": 1.48, "DD-r²SCAN": 1.62, "HISS": 1.69, "r²SCAN": 1.35}, {"member": "C_O–Fe_Ga", "note": "It lies on site 2 of Ga's 2 kinds (6 O at a mean 2.00 Å in the crystal) and site 3 of O's 3 kinds (3 Ga at a mean 1.87 Å in the crystal). +2 is never the stable charge. Its own record has further notes. In C_O–Fe_Ga(+3), C has left its site. In C_O–Fe_Ga(+3), Fe has left its site. In C_O–Fe_Ga(+2), C has left its site.", "DD-r²SCAN": 1.53, "HISS": 1.59, "r²SCAN": 1.1}, {"member": "C_O–Zr_Ga", "note": "It lies on site 1 of O's 3 kinds (3 Ga at a mean 1.91 Å in the crystal) and site 2 of Ga's 2 kinds (6 O at a mean 2.00 Å in the crystal). +3 is never the stable charge. +2 is never the stable charge. Its own record has further notes.", "HSE06": 1.39, "DD-r²SCAN": 1.48, "HISS": 1.54, "r²SCAN": 1.22}, {"member": "C_O–Sn_Ga", "note": "It lies on site 1 of O's 3 kinds (3 Ga at a mean 1.91 Å in the crystal) and site 2 of Ga's 2 kinds (6 O at a mean 2.00 Å in the crystal). +3 is never the stable charge. +2 is never the stable charge. Its own record has further notes.", "HSE06": 1.3, "DD-r²SCAN": 1.38, "HISS": 1.41, "r²SCAN": 1.21}, {"member": "C_O–Hf_Ga", "note": "It lies on site 1 of O's 3 kinds (3 Ga at a mean 1.91 Å in the crystal) and site 2 of Ga's 2 kinds (6 O at a mean 2.00 Å in the crystal). Its own record has further notes.", "HSE06": 1.43, "DD-r²SCAN": 1.52, "HISS": 1.57, "r²SCAN": 1.29}]}, {"quantity": "the classical barrier to capturing an electron, in eV, where the level is in the gap and the curves give one under 2.5", "methods_and_checks": ["DFT, in supercells of 120 to 224 sites, with the screened hybrid HSE06, r²SCAN with 1/ε∞ of exact exchange (DD-r²SCAN), the middle-range hybrid HISS and plain r²SCAN. Each has its own band edges and its own curves, along the line between the two charges' minima. A small v is a vacancy. These missed their lab check: half of 16 in HSE06 were 0.12 to 2.3 eV where the measured activation energy is under 0.09, so a high one doesn't show that the real capture is slow."], "members": [{"member": "C_O–v_O", "note": "It lies on site 2 of O's 3 kinds (4 Ga at a mean 2.01 Å in the crystal) and site 3 of O's 3 kinds (3 Ga at a mean 1.87 Å in the crystal). +3 is never the stable charge. Its own record has further notes."}, {"member": "Be_Ga–C_O", "note": "It lies on site 1 of Ga's 2 kinds (4 O at a mean 1.84 Å in the crystal) and site 1 of O's 3 kinds (3 Ga at a mean 1.91 Å in the crystal). +2 is never the stable charge. Its own record has further notes. In Be_Ga–C_O(+3), C has left its site. In Be_Ga–C_O(+2), C has left its site. HSE06's, DD-r²SCAN's, HISS's and r²SCAN's rest on an extended curve.", "HSE06": 0.03, "DD-r²SCAN": 0.01, "HISS": 0.0, "r²SCAN": 0.04}, {"member": "C_O–F_O", "note": "It lies on site 1 of O's 3 kinds (3 Ga at a mean 1.91 Å in the crystal) and site 1 of O's 3 kinds (3 Ga at a mean 1.91 Å in the crystal). +2 is never the stable charge. Its own record has further notes. HSE06's, DD-r²SCAN's and r²SCAN's rest on an extended curve.", "HSE06": 0.05, "r²SCAN": 0.03}, {"member": "C_O–Mg_Ga", "note": "It lies on site 1 of O's 3 kinds (3 Ga at a mean 1.91 Å in the crystal) and site 2 of Ga's 2 kinds (6 O at a mean 2.00 Å in the crystal). Its own record has further notes. In C_O–Mg_Ga(+3), C has left its site. In C_O–Mg_Ga(+2), C has left its site. HSE06's and r²SCAN's rest on an extended curve.", "HSE06": 0.0}, {"member": "C_O–Si_Ga", "note": "It lies on site 1 of Ga's 2 kinds (4 O at a mean 1.84 Å in the crystal) and site 1 of O's 3 kinds (3 Ga at a mean 1.91 Å in the crystal). +3 is never the stable charge. +2 is never the stable charge. Its own record has further notes. HSE06's, DD-r²SCAN's and r²SCAN's rest on an extended curve.", "HSE06": 0.08, "r²SCAN": 0.05}, {"member": "C_O–S_O", "note": "It lies on site 1 of O's 3 kinds (3 Ga at a mean 1.91 Å in the crystal) and site 1 of O's 3 kinds (3 Ga at a mean 1.91 Å in the crystal). +3 is never the stable charge. Its own record has further notes. In C_O–S_O(+3), C has left its site. In C_O–S_O(+2), C has left its site.", "r²SCAN": 0.08}, {"member": "C_O–Fe_Ga", "note": "It lies on site 2 of Ga's 2 kinds (6 O at a mean 2.00 Å in the crystal) and site 3 of O's 3 kinds (3 Ga at a mean 1.87 Å in the crystal). +2 is never the stable charge. Its own record has further notes. In C_O–Fe_Ga(+3), C has left its site. In C_O–Fe_Ga(+3), Fe has left its site. In C_O–Fe_Ga(+2), C has left its site. DD-r²SCAN's and r²SCAN's rest on an extended curve.", "HSE06": 0.05, "DD-r²SCAN": 0.0}, {"member": "C_O–Zr_Ga", "note": "It lies on site 1 of O's 3 kinds (3 Ga at a mean 1.91 Å in the crystal) and site 2 of Ga's 2 kinds (6 O at a mean 2.00 Å in the crystal). +3 is never the stable charge. +2 is never the stable charge. Its own record has further notes. DD-r²SCAN's and HISS's rest on an extended curve."}, {"member": "C_O–Sn_Ga", "note": "It lies on site 1 of O's 3 kinds (3 Ga at a mean 1.91 Å in the crystal) and site 2 of Ga's 2 kinds (6 O at a mean 2.00 Å in the crystal). +3 is never the stable charge. +2 is never the stable charge. Its own record has further notes. HSE06's, DD-r²SCAN's, HISS's and r²SCAN's rest on an extended curve.", "r²SCAN": 0.07}, {"member": "C_O–Hf_Ga", "note": "It lies on site 1 of O's 3 kinds (3 Ga at a mean 1.91 Å in the crystal) and site 2 of Ga's 2 kinds (6 O at a mean 2.00 Å in the crystal). Its own record has further notes. DD-r²SCAN's, HISS's and r²SCAN's rest on an extended curve.", "r²SCAN": 0.08}]}, {"quantity": "the classical barrier to capturing a hole, in eV, where the level is in the gap and the curves give one under 2.5", "methods_and_checks": ["DFT, in supercells of 120 to 224 sites, with the screened hybrid HSE06, r²SCAN with 1/ε∞ of exact exchange (DD-r²SCAN), the middle-range hybrid HISS and plain r²SCAN. Each has its own band edges and its own curves, along the line between the two charges' minima. A small v is a vacancy. These missed their lab check: half of 16 in HSE06 were 0.12 to 2.3 eV where the measured activation energy is under 0.09, so a high one doesn't show that the real capture is slow."], "members": [{"member": "C_O–v_O", "note": "It lies on site 2 of O's 3 kinds (4 Ga at a mean 2.01 Å in the crystal) and site 3 of O's 3 kinds (3 Ga at a mean 1.87 Å in the crystal). +3 is never the stable charge. Its own record has further notes. DD-r²SCAN's and HISS's rest on an extended curve.", "HSE06": 0.0, "HISS": 0.05}, {"member": "Be_Ga–C_O", "note": "It lies on site 1 of Ga's 2 kinds (4 O at a mean 1.84 Å in the crystal) and site 1 of O's 3 kinds (3 Ga at a mean 1.91 Å in the crystal). +2 is never the stable charge. Its own record has further notes. In Be_Ga–C_O(+3), C has left its site. In Be_Ga–C_O(+2), C has left its site."}, {"member": "C_O–F_O", "note": "It lies on site 1 of O's 3 kinds (3 Ga at a mean 1.91 Å in the crystal) and site 1 of O's 3 kinds (3 Ga at a mean 1.91 Å in the crystal). +2 is never the stable charge. Its own record has further notes.", "r²SCAN": 0.01}, {"member": "C_O–Mg_Ga", "note": "It lies on site 1 of O's 3 kinds (3 Ga at a mean 1.91 Å in the crystal) and site 2 of Ga's 2 kinds (6 O at a mean 2.00 Å in the crystal). Its own record has further notes. In C_O–Mg_Ga(+3), C has left its site. In C_O–Mg_Ga(+2), C has left its site.", "r²SCAN": 0.0}, {"member": "C_O–Si_Ga", "note": "It lies on site 1 of Ga's 2 kinds (4 O at a mean 1.84 Å in the crystal) and site 1 of O's 3 kinds (3 Ga at a mean 1.91 Å in the crystal). +3 is never the stable charge. +2 is never the stable charge. Its own record has further notes.", "r²SCAN": 0.0}, {"member": "C_O–S_O", "note": "It lies on site 1 of O's 3 kinds (3 Ga at a mean 1.91 Å in the crystal) and site 1 of O's 3 kinds (3 Ga at a mean 1.91 Å in the crystal). +3 is never the stable charge. Its own record has further notes. In C_O–S_O(+3), C has left its site. In C_O–S_O(+2), C has left its site.", "HSE06": 0.05, "r²SCAN": 0.03}, {"member": "C_O–Fe_Ga", "note": "It lies on site 2 of Ga's 2 kinds (6 O at a mean 2.00 Å in the crystal) and site 3 of O's 3 kinds (3 Ga at a mean 1.87 Å in the crystal). +2 is never the stable charge. Its own record has further notes. In C_O–Fe_Ga(+3), C has left its site. In C_O–Fe_Ga(+3), Fe has left its site. In C_O–Fe_Ga(+2), C has left its site.", "r²SCAN": 0.01}, {"member": "C_O–Zr_Ga", "note": "It lies on site 1 of O's 3 kinds (3 Ga at a mean 1.91 Å in the crystal) and site 2 of Ga's 2 kinds (6 O at a mean 2.00 Å in the crystal). +3 is never the stable charge. +2 is never the stable charge. Its own record has further notes.", "HSE06": 0.08, "r²SCAN": 0.01}, {"member": "C_O–Sn_Ga", "note": "It lies on site 1 of O's 3 kinds (3 Ga at a mean 1.91 Å in the crystal) and site 2 of Ga's 2 kinds (6 O at a mean 2.00 Å in the crystal). +3 is never the stable charge. +2 is never the stable charge. Its own record has further notes.", "r²SCAN": 0.0}, {"member": "C_O–Hf_Ga", "note": "It lies on site 1 of O's 3 kinds (3 Ga at a mean 1.91 Å in the crystal) and site 2 of Ga's 2 kinds (6 O at a mean 2.00 Å in the crystal). Its own record has further notes.", "HSE06": 0.07, "r²SCAN": 0.01}]}]}